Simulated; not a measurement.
{"material": "amorphous Si₃₃As₉Te₅₈", "nominal_atomic_percent": {"As": 9.0, "Si": 33.0, "Te": 58.0}, "how_its_cells_were_made": "A learned potential (a NEP) cooled 6 melts of about 99 atoms (starting temperature 1200 K) at 0.7 K/ps, under 0.3 GPa, and another, PET-MAD, annealed them. VASP, in r²SCAN+rVV10 without spin, then relaxed each glass's atoms and volume at 0 K. The melts were cooled under a load, which was chosen to bring six trial glasses near their measured densities. So fast a quench leaves more disorder than a real glass has, and the composition may really crystallise or unmix.", "cell": "Number 5 of 6. One cell's values scatter about the glass's.", "atoms_in_the_cell": {"As": 8, "Si": 33, "Te": 57}, "structure": {"method": "A learned potential's quench, last relaxed in r²SCAN+rVV10 by our DFT code.", "cubic_cell_side_angstrom": 15.022, "positions_angstrom": {"As": [[4.18, 2.47, 3.94], [10.46, 14.27, 3.14], [8.52, 6.42, 14.55], [8.86, 8.12, 12.74], [6.0, 14.07, 13.23], [7.52, 6.54, 11.34], [8.18, 5.81, 4.35], [9.76, 7.42, 1.49]], "Si": [[10.24, 5.63, 3.15], [2.86, 6.84, 3.26], [6.08, 12.71, 0.19], [7.89, 13.11, 6.16], [1.85, 4.26, 8.78], [14.69, 9.02, 3.31], [9.52, 14.56, 9.01], [0.58, 11.1, 6.02], [8.48, 2.59, 2.56], [8.89, 0.43, 1.78], [9.75, 7.32, 8.14], [5.4, 3.27, 9.7], [4.83, 12.25, 12.11], [8.5, 3.04, 10.48], [14.29, 9.96, 13.9], [2.88, 2.86, 7.2], [7.07, 9.63, 13.22], [9.91, 14.21, 6.66], [9.71, 7.07, 5.79], [8.14, 7.92, 3.21], [10.57, 0.78, 5.07], [11.7, 8.83, 1.07], [0.83, 3.3, 10.77], [1.91, 9.88, 12.25], [14.34, 0.47, 12.55], [2.61, 3.8, 2.69], [2.39, 11.29, 8.8], [10.29, 11.18, 8.14], [2.48, 1.64, 14.3], [3.74, 10.71, 13.5], [13.98, 11.11, 2.61], [9.42, 5.09, 11.08], [11.85, 0.31, 14.66]], "Te": [[1.29, 2.01, 1.5], [3.22, 13.14, 10.35], [13.2, 2.33, 13.85], [14.87, 11.22, 11.79], [2.11, 9.21, 2.82], [9.34, 0.34, 14.33], [7.46, 7.79, 9.04], [4.89, 0.99, 14.83], [7.93, 10.94, 0.23], [6.44, 2.77, 11.94], [1.97, 1.49, 5.31], [0.13, 6.97, 10.46], [10.63, 12.6, 10.18], [7.53, 12.09, 3.87], [1.18, 5.24, 4.24], [1.43, 14.54, 13.58], [12.77, 1.67, 5.44], [6.55, 14.28, 2.3], [14.87, 1.04, 10.15], [2.9, 9.14, 10.02], [11.49, 11.05, 2.25], [2.67, 3.51, 12.58], [3.08, 10.79, 6.4], [10.43, 1.42, 10.47], [3.73, 11.89, 0.73], [9.47, 9.36, 4.75], [6.97, 11.24, 11.26], [11.88, 6.0, 5.03], [7.81, 11.01, 7.6], [0.38, 6.04, 7.83], [6.48, 3.88, 1.92], [3.38, 5.63, 1.1], [12.62, 0.24, 2.03], [12.58, 13.71, 12.88], [0.92, 8.03, 13.69], [10.35, 4.85, 13.44], [13.65, 7.35, 1.74], [5.89, 14.44, 6.89], [4.7, 4.11, 5.97], [0.01, 12.06, 8.28], [5.9, 8.82, 2.56], [14.16, 9.02, 5.76], [11.9, 9.22, 13.6], [10.97, 5.37, 9.1], [15.02, 11.77, 0.46], [8.43, 2.17, 5.02], [3.86, 1.4, 9.03], [10.76, 3.56, 1.88], [14.92, 12.8, 4.22], [4.93, 7.24, 4.67], [13.87, 4.73, 11.43], [4.02, 5.4, 9.52], [4.89, 8.46, 13.63], [7.45, 3.53, 8.25], [7.01, 14.52, 9.42], [11.58, 12.35, 6.34], [11.46, 9.06, 8.79]]}}, "density": {"method": "The volume that VASP's r²SCAN+rVV10 gave after the learned potential's quench.", "known_error": "It was about 4% under the measured density in 32 chalcogenide glasses and films.", "g_per_cm3": 4.31}, "thermal_conductivity": {"method": "Calculated by the harmonic theory of Allen and Feldman, in r²SCAN+rVV10 without spin, by our plane-wave PAW DFT code. That relaxed the cell's atoms again at its volume, to 0.003 eV/Å, and found its force constants by perturbation theory, at 300 eV and Γ. They were interpolated to 4×4×4 wavevectors, with the long-ranged forces of the Born charges. A mode's diffusivity sums its couplings to the others by the heat flux, and we gave that sum's delta function a Gaussian's standard deviation of 0.37 meV, which is four spacings of the lower half of the modes. The modes have Bose–Einstein statistics, and the structure is frozen at every temperature. Anharmonicity, the long free paths of sound waves, any electrons' heat and a film's interfaces are left out.", "known_error": "It usually reads low, and it failed its check on changes. For about 35 chalcogenide glasses and films at room temperature, it gave a median of about 0.75 of the measured value, and 0.6 to 1.15 for eight in ten. Most bulk selenides read about 0.7, as did Ge₂Sb₂Te₅, the best-measured film, while one laboratory's films and two Te-rich glasses mostly read high. It followed the changes among bulk Ge–Ga–Se glasses, but among like tellurides it did worse than assuming none. Other temperatures are unchecked, and many such glasses soften or crystallise below 600 K.", "at_300_k_w_per_m_k": 0.124, "along_x_y_and_z_at_300_k_w_per_m_k": [0.104, 0.115, 0.154], "by_temperature_w_per_m_k": {"100 K": 0.11, "150 K": 0.117, "200 K": 0.121, "250 K": 0.123, "300 K": 0.124, "400 K": 0.126, "500 K": 0.126, "600 K": 0.127}}, "dielectric_response": {"method": "Perturbation theory in r²SCAN+rVV10 by our DFT code, on one shifted k-point, with the ions' part from the harmonic modes at Γ. One soft mode can dominate that part in a cell.", "known_error": "These weren't checked against measurements, and defect levels in a quenched cell's gap can inflate them. In 99 chalcogenide cells the electronic constant was a median 6% above that of a method in VASP, and the static one 9%. In this cell, the program warned that the k-points may be too few for this response.", "electronic_dielectric_constant": 8.92, "static_dielectric_constant": 14.2, "mean_born_charges_e": {"As": -0.01, "Si": 1.6, "Te": -0.92}}, "run_times": ["r²SCAN+rVV10 relaxation, perturbation theory with a field and Allen–Feldman sums in our DFT code (98 atoms): 892 s on 16 vCPUs (AMD EPYC)."]}